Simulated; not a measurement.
{"formula": "CaAlPO", "space_group": "Pmc2_1", "property": "relaxed structure and formation energy", "method": {"name": "r²SCAN", "program": "dft", "known_error": "On compounds other than oxides and halides in our tests, it missed measured formation enthalpies by 0.06 eV per atom and volumes by 1.6% on average. Its competing phases and elements may have used any of our builds. Put on one zero, their energies agreed within 0.13 meV per atom in nine of ten, but about one magnetic run in fifty ended in another state."}, "notes": ["A learned potential took the relaxation's first steps, and DFT finished it. No distortion of lower symmetry was looked for, except any that an order of spins or orbitals brings, so the crystal may be unstable against one.", "The hull is built from a list of measured and predicted phases of these elements, in the same method. Most of those were relaxed by a learned potential and then loosely by DFT, which in a few left the potential's cell as it was.", "The formation energy is relative to fcc Ca, fcc Al, black P (measured enthalpies usually start from red P or else from white P, which lies higher) and O₂ molecules.", "Our list of phases has no other structure of this formula, so none was compared.", "The gap in r²SCAN is typically 20 to 30% too narrow, by our tests."], "caution": "Some of these results are doubtful; see the notes after them.", "structure": {"cell": {"a": 3.979, "b": 6.786, "c": 5.634}, "sites": [["Ca", "2a", 0, 0.2122, 0], ["Al", "2b", 0.5, 0.3822, 0.4027], ["P", "2a", 0, 0.2164, 0.5012], ["O", "2b", 0.5, 0.3919, 0.0744]], "relaxed_in": "r²SCAN", "before_relaxation": {"source": "a calculated one from the Open Quantum Materials Database", "space_group": "Pmc2_1", "cell": {"a": 3.947, "b": 6.761, "c": 5.66}, "sites": [["Ca", "2a", 0, 0.2103, 0], ["Al", "2b", 0.5, 0.381, 0.4024], ["P", "2a", 0, 0.2134, 0.5026], ["O", "2b", 0.5, 0.3893, 0.0723]]}}, "values": {"formation_energy_eV_per_atom": -2.057, "energy_above_hull_meV_per_atom": 69, "cohesive_energy_eV_per_atom": 5.03, "band_gap_eV": 2.45, "gap_is_direct": false, "least_direct_gap_eV": 2.62, "density_g_per_cm3": 2.49, "volume_Å3_per_atom": 19.02, "magnetic_order": "none", "dimensions_of_bonding": 3, "is_polar": true, "nearest_neighbours_Å": {"Al–O": 1.81, "Al–P": 2.35, "Ca–O": 2.37}, "neighbours": {"Ca": "2 O at 2.37 Å (114° apart) and 3 P (1 at 2.81, 1 at 2.82 and 1 at 2.91 Å) [CaO₂P₃ trigonal bipyramid]", "Al": "2 O at 1.81 and 1.85 Å (120° apart) and 2 P at 2.35 Å [AlO₂P₂ tetrahedron, angles 105 to 120°]", "P": "2 Al at 2.35 Å (116° apart) and 3 Ca (1 at 2.81, 1 at 2.82 and 1 at 2.91 Å)", "O": "2 Al at 1.81 and 1.85 Å (124° apart) and 2 Ca at 2.37 Å"}, "shortest_distances_of_other_pairs_Å": {"Ca–Al": 3.23, "Al–Al": 3.24, "Ca–Ca": 3.98}, "lowest_mixture_of_other_formulas": [{"formula": "Ca3Al2P4", "space_group": "C2/c", "share_of_atoms": 0.562, "formation_energy_eV_per_atom": -1.194, "structure_is_from": "the Materials Project"}, {"formula": "CaAl2O4", "space_group": "P2_1/m", "share_of_atoms": 0.438, "formation_energy_eV_per_atom": -3.327, "structure_is_from": "the Materials Project"}], "energy_above_that_mixture_meV_per_atom": 69}, "notes_on_the_results": {"notes": ["In a separate calculation of its elastic constants at 0 K, a strain lowered the structure's energy, so it came out mechanically unstable. These values are for it undistorted.", "Through its 3 P and 2 O, Ca shares edges with 2 Ca and 2 Al, and corners with 4 Ca (Ca–O/P–Ca 114 to 179°) and 6 Al. Through its 2 P and 2 O, Al shares edges with 2 Ca, and corners with 6 Ca and 4 Al (Al–O/P–Al 116 to 124°).", "No moments survive from a start with parallel spins.", "The band gap is indirect, from a point near k = (0.5, 0.13, 0) to Γ. The least direct gap lies at a point near k = (0.5, 0.16, 0). Here k is in the reciprocal axes of the conventional cell."]}, "run_times": {"relaxation_and_ground_state": ["The learned potential PET-MAD, first guess at the structure, which DFT may not use (8 atoms): 16 s on 4 vCPUs (AMD EPYC).", "r²SCAN single point, 2 runs (8 atoms): 11 s (60 k-points, spin-polarised) and 14 s (240 k-points) on 4 vCPUs (AMD EPYC).", "r²SCAN relaxation (8 atoms, 60 k-points, 5 steps): 12 s on 4 vCPUs (AMD EPYC).", "r²SCAN single point with band energies, 4 runs (8 atoms, 60 k-points): from 8 s (bands at 13 k-points) to 21 s (bands at 105 k-points) on 4 vCPUs (AMD EPYC), summing to 49 s.", "Together these used 6.8 vCPU-minutes."]}}